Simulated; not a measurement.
{"formula": "Sc8CP3S4", "space_group": "R-3m", "property": "electric field gradients and quadrupole couplings", "method": {"name": "r²SCAN", "program": "dft", "known_error": "In our tests on 74 crystals, 83 quadrupole couplings of various elements lay typically 10% from the measured ones, and within 25% four times in five, though small ones can be far off."}, "notes": ["The gradients are for atoms at rest. Vzz is the tensor's principal value of largest size. A coupling is the size of eQVzz/h, for the isotope's tabulated quadrupole moment Q (Stone, IAEA, INDC(NDS)-0833, 2021). A site's number counts its element's sites in the structure's order."], "caution": "Some of these results are doubtful; see the notes after them.", "structure": {"cell": {"a": 7.335, "c": 18.099}, "sites": [["Sc", "6c", 0, 0, 0.2528], ["Sc", "18h", 0.1553, 0.8447, 0.0754], ["C", "3a", 0, 0, 0], ["P", "9e", 0.5, 0, 0], ["S", "3b", 0, 0, 0.5], ["S", "9d", 0.5, 0, 0.5]], "relaxed_in": "r²SCAN", "starting_structure": "a calculated one from the Alexandria database"}, "values": {"sites": {"Sc1": {"Vzz_1e21_V_per_m2": 0.26, "asymmetry": 0.0, "Vzz_axis": "along c", "isotope": "45Sc", "quadrupole_coupling_size_MHz": 1.37, "highest_NQR_line_MHz": 0.294}, "Sc2": {"Vzz_1e21_V_per_m2": -0.4, "asymmetry": 0.53, "Vzz_axis": "at 16° to its shortest bond (to C)", "isotope": "45Sc", "quadrupole_coupling_size_MHz": 2.11, "highest_NQR_line_MHz": 0.439}, "C": {"Vzz_1e21_V_per_m2": 0.15, "asymmetry": 0.0}, "P": {"Vzz_1e21_V_per_m2": 0.25, "asymmetry": 0.68}, "S1": {"Vzz_1e21_V_per_m2": -0.3, "asymmetry": 0.0, "isotope": "33S", "quadrupole_coupling_size_MHz": 0.497, "highest_NQR_line_MHz": 0.249}, "S2": {"Vzz_1e21_V_per_m2": -1.04, "asymmetry": 0.89, "isotope": "33S", "quadrupole_coupling_size_MHz": 1.74, "highest_NQR_line_MHz": 0.977}}}, "ground_state": {"method": "r²SCAN", "program": "dft", "energy_above_hull_meV_per_atom": 28, "magnetic_order": "none"}, "notes_on_the_results": {"notes": ["At C, P, S1 and S2, a coarser mesh of k-points may change the gradient by up to a quarter, or by 0.04 × 10²¹ V/m² where it is small.", "Where the asymmetry is near 1, Vzz's sign and axis say little."]}, "run_times": {"this_property": ["r²SCAN single point with electric field gradients, 2 runs (16 atoms): 7 s (7×7×7 k-mesh) and 13 s (9×9×9 k-mesh) on 16 vCPUs (AMD EPYC)."]}}